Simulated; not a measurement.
{"formula": "VZn2", "space_group": "Cmcm", "property": "magnetic ordering temperature, exchange couplings and magnons", "method": {"name": "r²SCAN linear response, with a classical Monte Carlo", "program": "The DFT code and UppASD 6.0.2"}, "notes": ["The spins are turned slightly, with all the electrons free to relax, and the energy is mapped on E = −Σ J e·e over pairs of unit vectors, so a positive J favours parallel spins.", "The Curie–Weiss temperature is much rougher than an ordering temperature, and can have the wrong sign where couplings compete.", "A coupling's neighbours are the number of such pairs that an atom of its first site has, on average.", "The remaining notes are on the crystal's structure and ground state.", "r²SCAN can give a metal moments that are too large, or that the real one lacks, and can choose the wrong order.", "r²SCAN's large moments on V made several metals' volumes over 5% too large in our tests."], "caution": "Some of these results are doubtful; see the notes after them.", "values": {"neel_temperature_K": 558, "mean_field_temperature_K": 1010, "curie_weiss_temperature_K": -858, "model_keeps_the_order": true, "magnon_bandwidth_meV": 427, "fastest_magnon_speed_km_per_s": 110, "mean_spins_with_what_they_induce_μB": {"V": 1.69}, "chief_couplings": [{"pair": "V–V", "distance_Å": 2.55, "neighbours": 2, "spins": "opposed", "J_meV": -46.5}, {"pair": "V–V", "distance_Å": 2.67, "neighbours": 2, "spins": "opposed", "J_meV": -46.8}, {"pair": "V–V", "distance_Å": 3.7, "neighbours": 4, "spins": "parallel", "J_meV": -6.6}, {"pair": "V–V", "distance_Å": 4.37, "neighbours": 2, "spins": "parallel", "J_meV": 32.3}, {"pair": "V–V", "distance_Å": 5.12, "neighbours": 4, "spins": "opposed", "J_meV": -4.5}, {"pair": "V–V", "distance_Å": 5.34, "neighbours": 2, "spins": "parallel", "J_meV": 9.7}, {"pair": "V–V", "distance_Å": 6.37, "neighbours": 4, "spins": "half opposed", "J_meV": -5.0}]}, "structure": {"cell": {"a": 2.671, "b": 14.302, "c": 4.373}, "sites": [["V", "4c", 0, 0.0461, 0.25], ["Zn", "4c", 0, 0.3831, 0.25], ["Zn", "4c", 0, 0.7165, 0.25]], "relaxed_in": "r²SCAN", "starting_structure": "a calculated one from the Open Quantum Materials Database"}, "ground_state": {"method": "r²SCAN", "program": "dft", "energy_above_hull_meV_per_atom": 43, "magnetic_order": "antiferromagnetic"}, "notes_on_the_results": {"notes": ["The state that began with all its spins parallel has moments of quite other sizes, and lies 110 meV per spin above this order in r²SCAN, which is far less than in the model. So its spins don't follow the model, and none of these values can be relied on.", "In this calculation it is a metal.", "All of one atom's couplings add up to: V +260 meV. In such a sum each counts as positive where it favours this order. The model fades them out between 12 and 24 Å, and each sum is of the faded ones, though the chief couplings are given whole. In the model, parallel spins lie 241 meV per spin above this order, with the structure held.", "In the model this order is stable against every small turn, so no spiral, canting or other order lies lower. But the DFT code, with all the couplings that its k-mesh gives and none faded out, warned that the order is unstable. So it is doubtful that the order holds, though the model keeps it.", "In one direction its order has next to no stiffness, since its layers or chains are hardly coupled or since couplings cancel, and a lone layer or chain of such spins never quite orders. So the Monte Carlo's figure is only an estimate: the temperature at which the order spreads across the finite sample that was simulated, or across one of its layers. Whether and where the real crystal orders would depend on its anisotropy and on quantum fluctuations, which are left out. Couplings that oppose this order cancel 34% of those that favour it. The Monte Carlo's figure is sensitive to errors in that share.", "The magnons are from linear spin-wave theory without anisotropy. The long waves' speed in the slowest direction couldn't be settled. The higher magnons would be broadened by the electrons' spin flips.", "The response is on a k-mesh of 594 points, with a smearing of 0.1 eV.", "A metal's distant couplings converge slowly. In our test on 142 metals of up to 16 atoms, by the force theorem, a k-mesh 1.5 times as fine, with the couplings faded out by 36 Å, changed the mean-field temperature by a median 1%. It changed those stiffnesses and magnon speeds that we would give as values by a median 3%, and one in ten by over 14%, and it reversed the order's stability against small turns in 9 of the metals.", "The remaining notes are on the crystal's structure and ground state.", "The crystal lies 43 meV per atom above another structure of this formula, one from Alexandria in space group I4/mmm."]}, "run_times": {"this_property": ["r²SCAN single point (12 atoms, 80 k-points, spin-polarised, light settings): 11 s on 4 vCPUs (Intel Xeon).", "r²SCAN single point with exchange couplings (12 atoms, 594 k-points, spin-polarised): 5.5 min on 16 vCPUs (Intel Xeon).", "UppASD, classical Heisenberg Monte Carlo temperature scan with the model's ground state and spin waves (4 spins and 2,824 couplings per cell, supercells of some thousands of spins): 13 min on 4 vCPUs (Intel Xeon).", "Together these used 2.3 vCPU-hours."]}}